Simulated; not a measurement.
{"formula": "RbLiMoO4", "space_group": "Cc", "property": "surface energy and band edges", "of": {"face": "(1 0 0)", "terminations": ["Rb, with O at 0.69 Å beneath it as cut", "LiO, with O at 0.77 Å beneath it as cut"]}, "method": {"name": "r²SCAN on a slab", "program": "dft"}, "notes": ["Those differ slightly, which adds to the error of any difference between the runs, and can by itself fail a check.", "The cut breaks 14.1 Rb–O (2.97 to 3.25 Å) and 3.5 Li–O (1.93 Å) bonds per nm², for the two new faces together.", "The slab's two sides differ, so its energy and stress are their means, and any pair of numbers is in the order of the terminations.", "The slab is bare and stoichiometric. A learned potential (PET-OMat) chose its cut.", "The remaining notes are on the crystal's structure and ground state.", "In a wide-gap oxide of Ti, V, Nb, Ta, Mo or W, the gap in r²SCAN is typically 0 to 15% below the measured edge of absorption, by our tests."], "caution": "Some of these results are doubtful; see the notes after them.", "values": {"mean_surface_energy_J_per_m2": null, "ionisation_energy_eV": null, "electron_affinity_eV": null}, "structure": {"cell": {"a": 9.717, "b": 5.668, "c": 10.034, "beta": 111.07}, "sites": [["Rb", "4a", 0, 0.2187, 0], ["Li", "4a", 0.1194, 0.2407, 0.3708], ["Mo", "4a", 0.2444, 0.2499, 0.7468], ["O", "4a", 0.1152, 0.0594, 0.7783], ["O", "4a", 0.2022, 0.4546, 0.2739], ["O", "4a", 0.236, 0.2118, 0.5693], ["O", "4a", 0.4243, 0.1851, 0.8661]], "relaxed_in": "r²SCAN", "starting_structure": "a calculated one from the Materials Project", "slab": {"atoms": 70, "thickness_A": 22.7, "surface_cell": {"a": 5.67, "b": 10.03, "gamma": 90.0}}}, "ground_state": {"method": "r²SCAN", "program": "dft", "energy_above_hull_meV_per_atom": 0, "magnetic_order": "none"}, "notes_on_the_results": {"notes": ["As cut, the slab has an electric field inside, from a polar cut or from charge that passes between its sides, and it wasn't relaxed. Another termination of this face needn't have one. Such a field tilts a slab's levels, and makes its energy depend on its thickness. So its figures are unreliable, and none is given as a value."], "on_the_method": {"known_error": "None applies, since it gives no value."}}, "run_times": {"this_property": ["The learned potential PET-OMat, first guess at the structure, which DFT may not use (14 atoms): 12 s on 4 vCPUs (AMD EPYC).", "The learned potential PET-OMat, screening and relaxations of candidate slabs, 5 runs (at most 128 atoms): from 98 s (1 face) to 15 min (15 faces) on 16 vCPUs (AMD EPYC), summing to 26 min.", "r²SCAN single point, 18 runs: from 9 s (28 atoms, 24 k-points) to 11 min (140 atoms, 30 k-points, cell with vacuum) on 16 vCPUs (AMD EPYC), summing to 37 min.", "r²SCAN single point, 3 runs (14 atoms): from 9 s to 17 s (both of those: 48 k-points) on 4 vCPUs, summing to 38 s.", "r²SCAN single point (14 atoms, 81 k-points): 37 s on 4 vCPUs (Intel Xeon Platinum 8175M).", "r²SCAN single point (56 atoms, 9 k-points, cell with vacuum): 4 s on one H100 GPU.", "r²SCAN single point, 2 runs: 17 s (28 atoms, 36 k-points) and 43 s (84 atoms, 6 k-points, cell with vacuum) on 16 vCPUs.", "r²SCAN relaxation in a fixed cell (56 atoms, 4 k-points, cell with vacuum, 6 steps): 2.2 min on 4 vCPUs (Intel Xeon Platinum 8259CL).", "r²SCAN relaxation in a fixed cell (84 atoms, 4 k-points, cell with vacuum, 5 steps): 42 s on 16 vCPUs (AMD EPYC).", "r²SCAN relaxation in a fixed cell, 2 runs (4 k-points, cell with vacuum): 50 s (84 atoms, 6 steps) and 2.4 min (140 atoms, 7 steps) on 16 vCPUs (AMD EPYC).", "r²SCAN single point with band energies, 2 runs (bands at 14 k-points, cell with vacuum): 1.8 min (84 atoms, 9 k-points) and 4.7 min (140 atoms, 6 k-points) on 16 vCPUs (AMD EPYC).", "r²SCAN single point with band energies, 2 runs (14 atoms, bands at 1 k-point): 10 s (24 k-points) and 10 s (30 k-points) on 4 vCPUs (Intel Xeon).", "HSE06 single point with band energies (14 atoms, 24 k-points, bands at 2 k-points): 16 s on 16 vCPUs (AMD EPYC).", "HSE06 single point (56 atoms, 4 k-points, cell with vacuum): 75 s on 16 vCPUs (AMD EPYC).", "r²SCAN single point, 4 runs (cell with vacuum): from 77 s (70 atoms, 8 k-points) to 12 min (70 atoms, 60 k-points) on 16 vCPUs (AMD EPYC), summing to 21 min.", "Together these used 26 vCPU-hours and 4 s of an H100.", "These runs were for 7 cuts of its faces together."]}}